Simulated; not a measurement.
{"formula": "LaSnSe", "space_group": "I4/mmm", "property": "electric field gradients and quadrupole couplings", "method": {"name": "r²SCAN+rVV10", "program": "dft", "known_error": "In our tests on 74 crystals, 83 quadrupole couplings of various elements lay typically 10% from the measured ones, and within 25% four times in five, though small ones can be far off."}, "notes": ["The gradients are for atoms at rest. Vzz is the tensor's principal value of largest size. A coupling is the size of eQVzz/h, for the isotope's tabulated quadrupole moment Q (Stone, IAEA, INDC(NDS)-0833, 2021).", "Spin–orbit coupling is left out, which can move the gradients at and beside Sn. In our tests it moved some heavy elements' by next to nothing, and Bi's in Bi₂Se₃ by over half."], "caution": "Some of these results are doubtful; see the notes after them.", "values": {"sites": {"La": {"Vzz_1e21_V_per_m2": 2.05, "asymmetry": 0.0, "Vzz_axis": "along c (towards a neighbouring Se)", "isotope": "139La", "quadrupole_coupling_size_MHz": 10.2, "highest_NQR_line_MHz": 2.19}, "Sn": {"Vzz_1e21_V_per_m2": -21.8, "asymmetry": 0.36}, "Se": {"Vzz_1e21_V_per_m2": -4.58, "asymmetry": 0.0}}}, "structure": {"cell": {"a": 4.203, "c": 19.17}, "sites": [["La", "4e", 0, 0, 0.1521], ["Sn", "4c", 0, 0.5, 0], ["Se", "4e", 0, 0, 0.3129]], "relaxed_in": "r²SCAN+rVV10", "starting_structure": "a calculated one from the Alexandria database"}, "ground_state": {"method": "r²SCAN+rVV10", "program": "dft", "energy_above_hull_meV_per_atom": 25, "magnetic_order": "none"}, "notes_on_the_results": {"notes": ["At Sn and Se, a coarser mesh of k-points may change the gradient by up to a quarter, or by 0.04 × 10²¹ V/m² where it is small."]}, "run_times": {"this_property": ["r²SCAN+rVV10 single point with electric field gradients (6 atoms, 2,352 k-points): 7 s on 16 vCPUs (AMD EPYC).", "r²SCAN+rVV10 single point with electric field gradients (6 atoms, 1,125 k-points): 33 s on 4 vCPUs (Intel Xeon).", "Together these used 4.1 vCPU-minutes."]}}